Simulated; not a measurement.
{"formula": "GdTeI", "space_group": "Pmmn", "property": "refractive index and optical absorption", "method": {"name": "r²SCAN+rVV10 by independent particles, moved to HSE06's gap, without excitons, local fields, phonons or spin–orbit coupling", "program": "dft", "known_error": "We have no test on magnets, and in our tests on 54 other crystals with direct gaps over 1.2 eV, it missed the refractive index measured below the gap by 3% on average."}, "notes": ["The onsets share the error of HSE06's gap. In our tests on 150 semiconductors to which it gave 1 to 4 eV, HSE06 missed the measured gap by 0.3 eV on average, and was up to about 1 eV too narrow in ionic ones.", "The remaining notes are on the crystal's structure and ground state.", "The gap in r²SCAN+rVV10 is typically 20 to 30% too narrow, by our tests.", "With spin–orbit coupling a gap in r²SCAN+rVV10 is usually too narrow, so it needn't be nearer the real one than the gap without.", "r²SCAN+rVV10 can choose the wrong magnetic order, or give one to a crystal that really has none."], "caution": "Some of these results are doubtful; see the notes after them.", "values": {"refractive_index_at_long_wavelengths": 2.5, "electronic_permittivity": 6.25, "refractive_index_at_589_nm": 2.82, "refractive_index_at_589_nm_by_polarisation": {"along a": 2.8, "along b": 3.05, "along c": 2.6}, "birefringence_at_long_wavelengths": 0.231, "birefringence_at_589_nm": 0.451, "abbe_number": null, "onset_of_direct_absorption_at_1_per_μm_eV": 2.46, "onset_above_band_gap_eV": 0.34, "onset_of_direct_absorption_at_10_per_μm_eV": 2.75, "direct_absorption_at_589_nm_per_μm": 0, "efficiency_of_an_ideal_solar_cell_0.5_μm_thick_by_direct_absorption_percent": 11.4}, "structure": {"origin_choice": 2, "cell": {"a": 4.377, "b": 6.143, "c": 8.677}, "sites": [["Gd", "2a", 0.25, 0.25, 0.1372], ["Te", "2b", 0.25, 0.75, 0.1166], ["I", "2b", 0.25, 0.75, 0.6164]], "relaxed_in": "r²SCAN+rVV10", "starting_structure": "a calculated one, made by putting other elements into a structure from the Materials Project or the Crystallography Open Database and relaxing it with the learned potential PET-OMat"}, "ground_state": {"method": "r²SCAN+rVV10", "program": "dft", "energy_above_hull_meV_per_atom": 6, "magnetic_order": "antiferromagnetic"}, "notes_on_the_results": {"notes": ["Every transition is moved up by 0.34 eV, which makes the least direct gap 2.15 eV, as in HSE06. The band gap in HSE06 is 2.12 eV, and without phonons nothing is absorbed between the two.", "The transition across r²SCAN+rVV10's least direct gap is forbidden or nearly so: its Kane energy 2|p|²/m is under 0.01 eV. The first transition at that point whose mean Kane energy is 1 eV or more lies 0.71 eV higher.", "Direct absorption that is under 1 per μm, but can still matter in a thick piece, begins at the least direct gap of 2.15 eV.", "Some polarisation reaches 1 per μm at 2.42 eV, and at 2.55 eV all of them do, a spread of 0.13 eV. By axis, it is first reached at 2.52 eV along a, 2.42 eV along b and 2.55 eV along c.", "Up to 9 eV, the mean ε₂, smoothed by 0.1 eV, has peaks of 8.6 at 3.4 eV, 6.5 at 5.4 eV and 7.0 at 6.9 eV.", "The mean index rises by 0.5138 from 656 to 486 nm, for an Abbe number of 3.6, which doesn't count, since the crystal absorbs at or near those wavelengths.", "Sunlight (AM1.5G) offers 12.1 mA/cm² above the band gap of 2.12 eV, of which a film 500 nm thick on a mirror, with no reflection at its front, absorbs 6.9. With only the radiative loss of a perfect absorber with that gap, a film's efficiency would be 11.4%.", "In a magnet one shift for all transitions is crude, and those within an ion's own shell, which colour many such crystals, are missing. Local fields would lower the index and the absorption most for light polarised perpendicular to its layers. In our tests on four layered semiconductors, that index less the one within the layers was 0.2 to 0.6 too high, so a large birefringence may be half the real one, and a small one many times too small or of the wrong sign. If p, d or f levels of Te and I form a band edge, spin–orbit coupling mixes them, which can brighten a weak or forbidden transition, though not one that parity forbids, and can shrink the spread between polarisations. r²SCAN+rVV10 misplaces the f levels of Gd, so the transitions from or to them are unreliable.", "Spin–orbit coupling, which is left out, narrows the band gap by an estimated 0.24 eV, and may move the onsets by as much. The absorption at 589 nm could then be much stronger.", "The remaining notes are on the crystal's structure and ground state.", "The crystal's relaxation moved far from the starting structure."]}, "run_times": {"this_property": ["HSE06 single point with band energies (12 atoms, 3×3×3 k-mesh, bands at 8 k-points, spin-polarised): 2.0 min on 16 vCPUs (Intel Xeon).", "PBEsol+U single point (12 atoms, 8 k-points, spin-polarised): 7 s on 4 vCPUs (Intel Xeon 6975P-C).", "HSE06 single point (12 atoms, 3×3×3 k-mesh, spin-polarised): 12 min on 16 vCPUs (Intel Xeon).", "r²SCAN+rVV10 single point with independent-particle optics (12 atoms, 90 k-points, 229 bands, k·p interpolation between the k-points, spin-polarised): 3.1 min on 16 vCPUs (Intel Xeon).", "r²SCAN+rVV10 single point with independent-particle optics (12 atoms, 90 k-points, 1 k-point for the optics, 74 empty bands, spin-polarised): 2.0 min on 16 vCPUs (Intel Xeon).", "Together these used 5.1 vCPU-hours."]}}